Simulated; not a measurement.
{"formula": "TiCuSiP", "space_group": "P4/nmm", "property": "orbital make-up of the electronic states", "method": {"name": "r²SCAN, with Löwdin's projections of the states", "program": "our DFT code", "known_error": "In our tests on 61 crystals, our DFT code and VASP agreed within 0.05 eV on a centre and 1 point on a share nine times in ten, but another choice of orbitals often changes a share by 10 to 60% of itself, and typically moves a centre by 0.1 eV, or by 0.3 for an early metal's d and 0.7 for a metal's p."}, "notes": ["Our DFT code projects the states on free atoms' orbitals, made orthogonal by Löwdin's method, and our own script averages over energy, so counts and shares are approximate.", "A shell's centre is the mean energy of the middle 80% of its filled states, over all its element's atoms, and its marks are the means around their 10% and 90% points. Its count includes its share of the bonds, so a formally empty shell has one too.", "Energies are from the Fermi level, and states are counted down to −12 eV, or −17 for Ti 3d, Si 3p and P 3p. A shell may have gaps between its marks, so its centre is a mean and needn't be a level. Weight in a distant band can pull a mark far out, and the centre too.", "Densities of states are of both spins, and are converged to about 5%, except beside narrow peaks and in dips. Those at the Fermi level are averaged over about 0.1 eV, so beside a steep edge they take in its tail.", "The rest of the states lies in shells that aren't named, such as most elements' outer s, or in no orbital, as between the atoms. Most metals' empty p shells aren't projected on, so their neighbours' counts and shares take in part of that weight."], "values": {"filled_shells": {"Ti 3d": {"electrons_per_atom": 3.1, "centre_eV": -2.59, "lower_mark_eV": -6.8, "upper_mark_eV": -0.8}, "Cu 3d": {"electrons_per_atom": 9.7, "centre_eV": -4.09, "lower_mark_eV": -5.7, "upper_mark_eV": -2.5}, "Si 3p": {"electrons_per_atom": 2.9, "centre_eV": -4.43, "lower_mark_eV": null, "upper_mark_eV": -1.5}, "P 3p": {"electrons_per_atom": 4.0, "centre_eV": -4.58, "lower_mark_eV": -7.1, "upper_mark_eV": -1.5}}, "states_at_the_fermi_level_per_eV_per_atom": 0.22, "mean_states_per_eV_per_atom_in_ranges_from_the_fermi_level": {"−1.5 to 0 eV": 0.33, "−0.3 to 0 eV": 0.17, "0 to 0.3 eV": 0.32, "0 to 1.5 eV": 0.43}, "shares_at_the_fermi_level_percent": {"Ti 3d": 58, "P 3p": 14, "Si 3p": 12, "Cu 3d": 6, "the rest": 10}, "states_at_the_fermi_level_per_eV_per_atom_of_its_element": {"Ti 3d": 0.5, "Cu 3d": 0.05, "Si 3p": 0.11, "P 3p": 0.12}}, "structure": {"origin_choice": 2, "cell": {"a": 3.47, "c": 9.051}, "sites": [["Ti", "2c", 0.25, 0.25, 0.2762], ["Cu", "2a", 0.75, 0.25, 0], ["Si", "2b", 0.75, 0.25, 0.5], ["P", "2c", 0.25, 0.25, 0.8174]], "relaxed_in": "r²SCAN", "starting_structure": "a calculated one from the Alexandria database"}, "ground_state": {"method": "r²SCAN", "program": "our DFT code", "energy_above_hull_meV_per_atom": 70, "magnetic_order": "none"}, "notes_on_the_results": {"notes": ["Part of Si 3p lies far down, among the s bands, which pull its lower mark down to −9.9 eV, so that isn't given as a value.", "Within 1.5 eV of the Fermi level the density of states, per eV and atom and averaged over about 0.1 eV, is highest (0.59) at −1.40 eV. Within 1.5 eV of the Fermi level it is lowest (0.16) at −0.20 eV."]}, "run_times": {"this_property": ["Our DFT code, r²SCAN single point with density of states (8 atoms, 400 k-points, 2,888-point k-mesh for the density of states): 9 s on 16 vCPUs (Intel Xeon)."]}}